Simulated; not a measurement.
{"formula": "CaSe", "space_group": "Fm-3m", "property": "the optical frequencies, with the atoms that move in each", "method": {"name": "lattice dynamics at Γ, starting from the crystal as relaxed in rev-vdW-DF2", "program": "VASP 6.6.1", "run_in": "rev-vdW-DF2", "as_run": ["VASP calculated the vibrations at Γ from displacements in rev-vdW-DF2, for the relaxed crystal."], "in_general": "The harmonic frequencies at the zone centre of the primitive cell are calculated in the ground state's own method and magnetic order, for a metal or an insulator. They leave out the longitudinal shift, anharmonicity and the rest of the zone, so they can't show that a crystal is stable. Against 15 or more crystals' measurements, r²SCAN's and HSE06's highest frequency was typically 2 or 3% off, more if soft. Our DFT code gives the force constants, or VASP the forces on displaced atoms, from which our own scripts take them. The scripts impose the crystal's symmetry and the acoustic sum rule, and find the modes."}, "notes": ["VASP calculated the vibrations at Γ from displacements in rev-vdW-DF2, for the relaxed crystal."], "values": {"lowest_optical_vibration_at_Γ_in_cm⁻¹": 182, "highest_vibration_at_Γ_without_the_longitudinal_shift_in_cm⁻¹": 182}, "structure": {"cell": {"a": 5.903}, "sites": [["Ca", "4a", 0, 0, 0], ["Se", "4b", 0.5, 0.5, 0.5]], "relaxed_in": "rev-vdW-DF2", "starting_structure": "a measured one from the Crystallography Open Database"}, "notes_on_the_results": {"notes": ["Optical vibrations at Γ in cm⁻¹: 182 (×3). Its kinetic energy is 66% Ca and 34% Se. In a polar crystal these are the transverse frequencies.", "Each element's frequency in cm⁻¹, if one of its atoms moved in every primitive cell, all in step, with the other atoms held, as a root mean square over sites and directions: Ca 148 and Se 105. The root mean square of all the frequencies at Γ, with the three acoustic ones as zero, is 128 cm⁻¹."]}, "run_times": {"this_calculation": ["VASP, rev-vdW-DF2 forces in one displaced cell for Γ phonons, 2 runs (2 atoms, 7×7×7 k-mesh): 20 to 31 s each on 16 vCPUs."]}}